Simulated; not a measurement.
{"formula": "Sr2GeF8", "space_group": "C2/m", "property": "orbital make-up of the electronic states", "method": {"name": "r²SCAN, with Löwdin's projections of the states", "program": "our DFT code", "known_error": "In our tests on 61 crystals, our DFT code and VASP agreed within 0.05 eV on a centre and 1 point on a share nine times in ten, but another choice of orbitals often changes a share by 10 to 60% of itself, and typically moves a centre by 0.1 eV, or by 0.3 for an early metal's d and 0.7 for a metal's p."}, "notes": ["Our DFT code projects the states on free atoms' orbitals, made orthogonal by Löwdin's method, and our own script averages over energy, so counts and shares are approximate.", "A shell's centre is the mean energy of the middle 80% of its filled states, over all its element's atoms, and its marks are the means around their 10% and 90% points. Its count includes its share of the bonds, so a formally empty shell has one too.", "What a shell has below the lowest energy that is counted, as in the 2s bands of N, O and F, is left out, so its count can be short.", "Energies are from the valence-band top, and states are counted down to −12 eV, or −17 for Ge 4s. A shell may have gaps between its marks, so its centre is a mean and needn't be a level. Weight in a distant band can pull a mark far out, and the centre too.", "The shares of the highest filled and the lowest empty state are means over any states that are degenerate with them. Those within 0.3 eV can differ, since a flatter band nearby can outweigh that state.", "The empty d shell of Sr is projected on for the shares, and not for the counts.", "The d shell of Sr is wide enough to take in part of the neighbours' states, so its weight in the filled states can be too high.", "The remaining notes are on the crystal's structure and ground state.", "The gap of a halide in r²SCAN is typically 25 to 35% too narrow, by our tests."], "caution": "Some of these results are doubtful; see the notes after them.", "values": {"filled_shells": {"Ge 4s": {"electrons_per_atom": 0.5, "centre_eV": -7.25, "lower_mark_eV": -7.3, "upper_mark_eV": -7.2}, "Ge 4p": {"electrons_per_atom": 0.7, "centre_eV": -4.55, "lower_mark_eV": -4.7, "upper_mark_eV": -3.5}, "F 2p": {"electrons_per_atom": 5.7, "centre_eV": -1.9, "lower_mark_eV": -4.3, "upper_mark_eV": -0.3}}, "shares_within_0.3_eV_of_the_valence_band_top_percent": {"F 2p": 97, "Sr 4d": 2, "the rest": 2}, "shares_within_0.3_eV_of_the_conduction_band_bottom_percent": {"Ge 4s": 30, "F 2p": 15, "Sr 4d": 6, "the rest": 49}, "shares_of_the_highest_filled_state_percent": {"F 2p": 97, "Sr 4d": 1, "the rest": 3}, "shares_of_the_lowest_empty_state_percent": {"Ge 4s": 28, "F 2p": 13, "Sr 4d": 5, "the rest": 54}}, "structure": {"cell": {"a": 9.854, "b": 7.479, "c": 4.677, "beta": 109.62}, "sites": [["Sr", "4i", 0.336, 0, 0.644], ["Ge", "2a", 0, 0, 0], ["F", "4i", 0.111, 0, 0.7727], ["F", "4i", 0.4069, 0, 0.1931], ["F", "8j", 0.1172, 0.1695, 0.242]], "relaxed_in": "r²SCAN", "starting_structure": "a calculated one from the Alexandria database"}, "ground_state": {"method": "r²SCAN", "program": "our DFT code", "energy_above_hull_meV_per_atom": 22, "magnetic_order": "none"}, "notes_on_the_results": {"notes": ["The rest of the states lies in shells that aren't named, such as most elements' outer s, or in no orbital, as between the atoms. At the conduction-band bottom it is so large that the named shells are a poor description. Most metals' empty p shells aren't projected on, so their neighbours' counts and shares take in part of that weight."]}, "run_times": {"this_property": ["Our DFT code, r²SCAN single point with density of states, 2 runs (11 atoms, 150 k-points, 1,300-point k-mesh for the density of states): 18 to 23 s each on 16 vCPUs (AMD EPYC).", "Of these, the runs added for the analysis of the shells (methods run: r²SCAN) used 4.8 vCPU-minutes.", "Of these, the runs added for the analysis of the band edges (methods run: r²SCAN) used 6.1 vCPU-minutes.", "A calculation may also rest on runs that weren't added for it."]}}